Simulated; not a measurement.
{"formula": "La6Rh2Sn", "space_group": "C2/m", "property": "plasma frequency and Fermi velocity", "method": {"name": "r²SCAN", "program": "The DFT code and BoltzTraP2 26.3.1", "known_error": "In our tests on 28 metals, its plasma frequencies missed the measured ones by 13% in the median and were mostly too high, most of all in the magnets Fe and FeSn, at 1.7 and 2.6 times the measured."}, "notes": ["BoltzTraP2 interpolated the bands from 1573 irreducible k-points. The sums over the Fermi surface are at 300 K, without spin–orbit coupling. The plasma frequency is Drude's, unscreened. All electrons are taken to have one mean free path λ, which isn't calculated. Correlations that make electrons heavier are left out."], "structure": {"cell": {"a": 11.052, "b": 5.155, "c": 9.402, "beta": 95.9}, "sites": [["La", "4i", 0.0846, 0, 0.3608], ["La", "4i", 0.3023, 0, 0.888], ["La", "4i", 0.3956, 0, 0.3334], ["Rh", "4i", 0.2589, 0, 0.6187], ["Sn", "2a", 0, 0, 0]], "relaxed_in": "r²SCAN", "starting_structure": "a calculated one from the Alexandria database"}, "values": {"plasma_frequency_eV": 2.83, "rms_fermi_velocity_1e5_m_per_s": 3.26, "resistivity_times_mean_free_path_1e-16_ohm_m2": 21.4, "lowest_plasma_frequency_eV": 2.65, "highest_plasma_frequency_eV": 3.08, "resistivity_times_mean_free_path_along_best_axis_1e-16_ohm_m2": 18.4, "resistivity_times_mean_free_path_along_worst_axis_1e-16_ohm_m2": 24.8}, "ground_state": {"method": "r²SCAN", "program": "dft", "energy_above_hull_meV_per_atom": 90, "magnetic_order": "none"}, "notes_on_the_results": {"notes": ["The plasma frequency is 3.08 eV along b, 2.74 at 15° from [101] and 2.65 at 22° from c, with a root mean square of 2.83. On their own k-mesh, these sums have 0.85 states per eV and atom at the Fermi level.", "The resistivity times λ is 18.4 × 10⁻¹⁶ Ω m² along b, 22.0 at 10° from the normal to the bc plane and 24.8 at 10° from c, with a harmonic mean of 21.4."]}, "run_times": {"this_property": ["r²SCAN single point with band energies, 7 runs (9 atoms, 180 k-points): from 15 s (bands at 320 k-points) to 64 s (bands at 1,573 k-points) on 16 vCPUs, summing to 3.8 min.", "BoltzTraP2, band interpolation and Boltzmann transport, 4 runs (9 atoms, 7 bands): from 2 s (86 irreducible k-points) to 12 s (1,573 irreducible k-points) on 4 vCPUs (AMD EPYC), summing to 19 s.", "Together these used 63 vCPU-minutes."]}}